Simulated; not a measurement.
{"formula": "Mn2InGaO6", "space_group": "R3", "property": "band gap and magnetic moments under pressure", "method": {"name": "r²SCAN+U (U = 1.7 eV on Mn), from cells of slightly less and more volume with the shape and atoms relaxed, at 0 K", "program": "dft", "known_error": "In our tests of r²SCAN on nine mostly stiff crystals without moments, the gap's dE/d ln V was on average 1.0 eV from the measured one and its dE/dP 7 meV per GPa, though a soft crystal's error per GPa can be many times that, and those tests say nothing of a magnet's slopes."}, "notes": ["The remaining notes are on the crystal's structure and ground state.", "In our tests on oxides, the gap in r²SCAN with a U missed measured ones by 0.5 eV on average, and was about as often too wide as too narrow.", "r²SCAN+U can choose the wrong magnetic order, or give one to a crystal that really has none."], "values": {"gap_slope_with_pressure_meV_per_GPa": -10.8, "gap_slope_with_log_volume_eV": 2.04, "least_direct_gap_slope_with_log_volume_eV": 2.06, "log_moment_slope_with_log_volume": 0.2, "hydrostatic_bulk_modulus_GPa": 188}, "structure": {"cell": {"a": 5.135, "c": 14.094}, "sites": [["Mn", "3a", 0, 0, 0], ["Mn", "3a", 0, 0, 0.4833], ["In", "3a", 0, 0, 0.2065], ["Ga", "3a", 0, 0, 0.6916], ["O", "9b", 0.0112, 0.628, 0.264], ["O", "9b", 0.0435, 0.3612, 0.7523]], "relaxed_in": "r²SCAN+U (U = 1.7 eV on Mn)", "starting_structure": "a calculated one from the Alexandria database"}, "ground_state": {"method": "r²SCAN+U", "program": "dft", "energy_above_hull_meV_per_atom": 48, "band_gap_eV": 0.86, "magnetic_order": "ferromagnetic"}, "notes_on_the_results": {"notes": ["With 2% less and more volume (steps of 0.02 in ln V), and the shape and atoms relaxed, in the same magnetic order, the pressure changes by +3.94 and −3.60 GPa, which is a bulk modulus of 188 GPa. Each 1% of volume changes a by 0.28% and c by 0.44%.", "The r²SCAN+U gap changes by −40 meV when squeezed and by +42 meV when stretched, so dE/d ln V is 2.04 eV and dE/dP is −10.8 meV per GPa.", "The least direct gap changes by −40 meV when squeezed and by +42 meV when stretched, so its dE/d ln V is 2.06 eV and its dE/dP is −10.9 meV per GPa.", "The integral of the spin density's size, which is 0.85 μB per atom, changes by −0.40% when squeezed and by +0.41% when stretched, so d ln m/d ln V is 0.20. The net moment doesn't change."]}, "run_times": {"this_property": ["r²SCAN+U relaxation in a fixed cell, 5 runs (10 atoms, 432 k-points, spin-polarised): from 15 s (2 steps) to 29 s (5 steps) on 16 vCPUs (AMD EPYC), summing to 1.9 min.", "r²SCAN+U single point with band energies, 3 runs (10 atoms, 432 k-points, spin-polarised): from 11 s (bands at 43 k-points) to 15 s (bands at 53 k-points) on 16 vCPUs (AMD EPYC), summing to 38 s.", "Together these used 40 vCPU-minutes."]}}